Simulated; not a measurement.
{"formula": "Sr2Ni(SeO3)2Cl2", "space_group": "P2_1/c", "property": "electric field gradients and quadrupole couplings", "method": {"name": "r²SCAN+U (U = 2.4 eV on Ni)", "program": "our DFT code", "known_error": "In our tests on 74 crystals, none a known magnet or with a U, 83 quadrupole couplings lay typically 10% from the measured ones, but small ones can be far off, and in four salts with nearly degenerate d orbitals Fe's Mössbauer splittings were mostly 1.6 to 3 times too large."}, "notes": ["The gradients are for atoms at rest. Vzz is the tensor's principal value of largest size. A coupling is the size of eQVzz/h, for the isotope's tabulated quadrupole moment Q (Stone, IAEA, INDC(NDS)-0833, 2021). A site's number counts its element's sites in the structure's order.", "The gradient at Ni is less sure than the known error says. In our repeats of gradients over 0.3 × 10²¹ V/m² that passed our other checks, our DFT code's and VASP's sizes differed by over a quarter at 17 of 48 sites of Ni and 12 of 44 of Ir, against 4% of all others.", "The gradients are those of the magnetic state, whose order, uneven filling of the orbitals or slight distortion can give a site a gradient or an asymmetry that the structure's symmetry forbids. Where it makes a site's atoms differ, the largest is given. An NQR line leaves out the hyperfine field of that order, which would split it.", "The remaining notes are on the crystal's structure and ground state.", "In our tests on oxides of divalent Mn or Ni, the gap in r²SCAN with a U was mostly too narrow, by up to 1.8 eV.", "r²SCAN+U can choose the wrong magnetic order, or give one to a crystal that really has none."], "structure": {"cell": {"a": 5.351, "b": 6.466, "c": 13.082, "beta": 111.37}, "sites": [["Sr", "4e", 0.2832, 0.2013, 0.7667], ["Ni", "2a", 0, 0, 0], ["Se", "4e", 0.4212, 0.74, 0.927], ["Cl", "4e", 0.0622, 0.6773, 0.1041], ["O", "4e", 0.1244, 0.6249, 0.3797], ["O", "4e", 0.3835, 0.0778, 0.1056], ["O", "4e", 0.3812, 0.5722, 0.8246]], "relaxed_in": "r²SCAN+U (U = 2.4 eV on Ni)", "starting_structure": "a calculated one from the Materials Project"}, "values": {"sites": {"Sr": {"Vzz_1e21_V_per_m2": -5.4, "asymmetry": 0.79, "isotope": "87Sr", "quadrupole_coupling_size_MHz": 39.8, "highest_NQR_line_MHz": 6.29}, "Ni": {"Vzz_1e21_V_per_m2": 4.24, "asymmetry": 0.09, "isotope": "61Ni", "quadrupole_coupling_size_MHz": 16.6, "highest_NQR_line_MHz": 8.31}, "Se": {"Vzz_1e21_V_per_m2": -35.4, "asymmetry": 0.11}, "Cl": {"Vzz_1e21_V_per_m2": 7.69, "asymmetry": 0.6, "Vzz_axis": "towards a neighbouring Ni", "isotope": "35Cl", "quadrupole_coupling_size_MHz": 15.2, "highest_NQR_line_MHz": 8.04}, "O1": {"Vzz_1e21_V_per_m2": 13.0, "asymmetry": 0.24, "isotope": "17O", "quadrupole_coupling_size_MHz": 8.04, "highest_NQR_line_MHz": 2.39}, "O2": {"Vzz_1e21_V_per_m2": 13.1, "asymmetry": 0.21, "isotope": "17O", "quadrupole_coupling_size_MHz": 8.12, "highest_NQR_line_MHz": 2.42}, "O3": {"Vzz_1e21_V_per_m2": 14.4, "asymmetry": 0.17, "isotope": "17O", "quadrupole_coupling_size_MHz": 8.93, "highest_NQR_line_MHz": 2.66}}}, "ground_state": {"method": "r²SCAN+U", "program": "our DFT code", "energy_above_hull_meV_per_atom": 0, "magnetic_order": "antiferromagnetic"}, "notes_on_the_results": {"notes": ["By Löwdin's projections, Cl's p orbital along the axis of Vzz holds 1.80 electrons, and the two across it 1.88 each on average. These counts move charge from anions to cations, so they compare only between sites with like neighbours, and to about 0.03 electron. In our tests an imbalance of under 0.2 electron followed the gradient poorly."]}, "run_times": {"this_property": ["Our DFT code, r²SCAN+U single point with electric field gradients (52 atoms, 48 k-points, spin-polarised): 78 s on 16 vCPUs (AMD EPYC).", "Our DFT code, r²SCAN+U single point (52 atoms, 48 k-points, spin-polarised): 84 s on 16 vCPUs (AMD EPYC).", "Together these used 43 vCPU-minutes."]}}